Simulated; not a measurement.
{"formula": "Ir(SH)S", "space_group": "R3m", "property": "refractive index and optical absorption", "method": {"name": "r²SCAN+rVV10 by independent particles, moved to HSE06's gap, without excitons, local fields, phonons or spin–orbit coupling", "program": "dft", "known_error": "In our tests on 54 crystals with direct gaps over 1.2 eV, it missed the refractive index measured below the gap by 3% on average, while Abbe numbers were about a quarter too high, and absorption near the edge was often only half the measured."}, "notes": ["Local fields would lower the index and the absorption most for light polarised perpendicular to its layers. In our tests on four layered semiconductors, that index less the one within the layers was 0.2 to 0.6 too high, so a large birefringence may be half the real one, and a small one many times too small or of the wrong sign. If p, d or f levels of Ir form a band edge, spin–orbit coupling mixes them, which can brighten a weak or forbidden transition, though not one that parity forbids.", "The onsets share the error of HSE06's gap. In our tests on nine compounds of Pd, Pt or Ir without moments, none an oxide, fluoride or chloride, HSE06 missed the measured gap by 0.3 eV on average, either way.", "Coordinates of k are in the reciprocal axes of the conventional cell.", "The remaining notes are on the crystal's structure and ground state.", "The gap in r²SCAN+rVV10 is typically 20 to 30% too narrow, by our tests."], "caution": "Some of these results are doubtful; see the notes after them.", "values": {"refractive_index_at_long_wavelengths": 2.76, "electronic_permittivity": 7.61, "refractive_index_at_589_nm": 2.99, "refractive_index_at_589_nm_by_polarisation": {"across c": 3.08, "along c": 2.79}, "birefringence_at_long_wavelengths": 0.252, "birefringence_at_589_nm": 0.294, "abbe_number": null, "onset_of_direct_absorption_at_1_per_μm_eV": 2.61, "onset_above_band_gap_eV": 0.15, "onset_of_direct_absorption_at_10_per_μm_eV": 3.05, "direct_absorption_at_589_nm_per_μm": 0, "efficiency_of_an_ideal_solar_cell_0.5_μm_thick_by_direct_absorption_percent": 9.5}, "structure": {"cell": {"a": 3.609, "c": 17.373}, "sites": [["Ir", "3a", 0, 0, 0], ["H", "3a", 0, 0, 0.4747], ["S", "3a", 0, 0, 0.3941], ["S", "3a", 0, 0, 0.5976]], "relaxed_in": "r²SCAN+rVV10", "starting_structure": "a calculated one from the Alexandria database"}, "ground_state": {"method": "r²SCAN+rVV10", "program": "dft", "energy_above_hull_meV_per_atom": 52, "magnetic_order": "none"}, "notes_on_the_results": {"notes": ["Every transition is moved up by 0.91 eV, which makes the least direct gap 2.61 eV, as in HSE06. The band gap in HSE06 is 2.47 eV, and without phonons nothing is absorbed between the two.", "The transition across r²SCAN+rVV10's least direct gap, at a point near k = (0, 0.24, 1), is weak: its Kane energy 2|p|²/m is 0.50 eV, as a mean over polarisations (0.31 across c and 0.90 along c). The first transition at that point whose mean Kane energy is 1 eV or more lies 1.78 eV higher.", "The polarisations' onsets lie close together: their spread, from where one reaches 1 per μm to where all do, is 0.02 eV.", "Up to 10 eV, the mean ε₂, smoothed by 0.1 eV, has peaks of 10 at 4.5 eV, 11 at 6.9 eV and 7.7 at 8.9 eV.", "The mean index rises by 0.2800 from 656 to 486 nm, for an Abbe number of 7.1, which doesn't count, since the crystal absorbs at or near those wavelengths.", "Sunlight (AM1.5G) offers 6.6 mA/cm² above the band gap of 2.47 eV, of which a film 500 nm thick on a mirror, with no reflection at its front, absorbs 4.8 by direct transitions. With only the radiative loss of a perfect absorber with that gap, a film's efficiency would be 9.5%.", "Spin–orbit coupling, which is left out, narrows the least direct gap by 0.07 eV, and may move the onsets by as much."]}, "run_times": {"this_property": ["HSE06 single point with band energies (4 atoms, 196 k-points, bands at 5 k-points): 14 s on 16 vCPUs (AMD EPYC).", "r²SCAN+rVV10 single point with independent-particle optics (4 atoms, 256 k-points, 35 bands, k·p interpolation between the k-points): 19 s on 4 vCPUs (Intel Xeon).", "r²SCAN+rVV10 single point with independent-particle optics (4 atoms, 256 k-points, 1 k-point for the optics, 12 empty bands): 10 s on 4 vCPUs (Intel Xeon).", "Together these used 5.7 vCPU-minutes."]}}